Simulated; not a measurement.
{"formula": "BaMg2Ti2O7", "space_group": "Imm2", "property": "lattice thermal conductivity", "of": {"temperature_K": 300}, "method": {"name": "harmonic phonons by finite displacements in r²SCAN", "program": "Our DFT code for the forces and phonopy 4.13 for the interpolation, with our own scripts for the force constants and sums", "known_error": "In our tests of r²SCAN, 11 of 136 crystals with a measured structure had an imaginary mode, and in 7 crystals whose lowest mode was at 20i to 73i cm⁻¹, VASP's lay within 9 cm⁻¹ of it."}, "notes": ["The remaining notes are on the crystal's structure and ground state.", "The gap in r²SCAN is typically 20 to 30% too narrow, by our tests."], "caution": "Some of these results are doubtful; see the notes after them.", "values": {"conductivity_W_per_m_K": null}, "structure": {"cell": {"a": 3.991, "b": 16.661, "c": 4.143}, "sites": [["Ba", "2a", 0, 0, 0], ["Mg", "4d", 0, 0.25, 0.4732], ["Ti", "4d", 0, 0.3839, 0.0185], ["O", "2b", 0, 0.5, 0.9703], ["O", "4d", 0, 0.1206, 0.473], ["O", "4d", 0, 0.2671, 0.9686], ["O", "4d", 0, 0.3793, 0.4537]], "relaxed_in": "r²SCAN", "starting_structure": "a calculated one from the Alexandria database"}, "ground_state": {"method": "r²SCAN", "program": "our DFT code", "energy_above_hull_meV_per_atom": 28, "magnetic_order": "none"}, "notes_on_the_results": {"notes": ["No conductivity was calculated, since the Boltzmann equation needs every phonon to be real.", "There are imaginary modes at 3 of the 5 wavevectors that were calculated. The lowest calculated mode is 155i cm⁻¹ at Γ. It has 54% of its kinetic energy on Ti and 40% on O, and moves the atoms mostly along a. O moves furthest. So the crystal would distort at 0 K, unless zero-point motion prevents it. Heat can make such a structure stable, which harmonic phonons can't show."]}, "run_times": {"this_property": ["Our DFT code, r²SCAN single point, 25 runs (12 atoms, 192 k-points): 19 to 30 s each on 4 vCPUs (AMD EPYC), summing to 11 min.", "Our DFT code, r²SCAN single point, 73 runs (24 atoms, 96 k-points): 11 to 31 s each on 16 vCPUs (AMD EPYC), summing to 24 min.", "Our DFT code, r²SCAN DFPT permittivity and Born charges with their ground state (12 atoms, 64 k-points, further k-points of its own for the field's response): 13 s on 16 vCPUs (AMD EPYC).", "phonopy, phonon spectrum and thermal properties from given force constants (12 atoms): 7 s on 4 vCPUs (AMD EPYC).", "phonopy, phonon density of states from given force constants (12 atoms): 4 s on 4 vCPUs (AMD EPYC).", "Together these used 7.1 vCPU-hours."]}}